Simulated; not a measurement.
{"formula": "Pu2(CN2)3", "space_group": "C2/m", "property": "magnetic ordering temperature, exchange couplings and magnons", "method": {"name": "r²SCAN fit to collinear orders' energies, with a classical Monte Carlo", "program": "The DFT code and UppASD 6.0.2", "known_error": "Our tests had too few crystals with such spins to give its error."}, "notes": ["These values belong to the calculated collinear order, which may well not be the real one, and another order would have others.", "The couplings are from the energies of collinear orders, with the relaxed crystal held. 20 runs were made, in cells of up to 22 atoms. The k-meshes have 60 to 120 points.", "The Curie–Weiss temperature is much rougher than an ordering temperature, and can have the wrong sign where couplings compete.", "With the same couplings, quantum spins S would have mean-field and Curie–Weiss temperatures (S + 1)/S times as large as these classical ones.", "The remaining notes are on the crystal's structure and ground state.", "A partly filled 5f shell has several states in r²SCAN, and a calculation can end in one that is up to 0.1 eV per atom above the lowest, with another gap and another ranking of the magnetic orders.", "r²SCAN puts the filled 5f levels of plutonium too high and the empty ones too low, so the real gap may be much wider than r²SCAN's.", "The ground state's two gaps alone don't show whether spin–orbit coupling has inverted the bands.", "r²SCAN can choose the wrong magnetic order, or give one to a crystal that really has none."], "caution": "Some of these results are doubtful; see the notes after them.", "values": {"neel_temperature_K": null}, "structure": {"cell": {"a": 14.727, "b": 3.954, "c": 5.304, "beta": 96.78}, "sites": [["Pu", "4i", 0.1352, 0, 0.5759], ["C", "2a", 0, 0, 0], ["C", "4i", 0.3312, 0, 0.9059], ["N", "4i", 0.0112, 0, 0.2325], ["N", "4i", 0.3138, 0, 0.6714], ["N", "4i", 0.3449, 0, 0.1358]], "relaxed_in": "r²SCAN", "starting_structure": "a calculated one, made by putting other elements into a structure from the Materials Project or the Crystallography Open Database and relaxing it with the learned potential PET-OMat"}, "ground_state": {"method": "r²SCAN", "program": "dft", "energy_above_hull_meV_per_atom": 0, "magnetic_order": "antiferromagnetic", "kind_of_order_is_decided_in_this_method": false}, "notes_on_the_results": {"notes": ["The fit is too poor for any of the figures below to be given as a value. Such a misfit comes from couplings of more than two spins, from orbitals that are filled differently in different orders, or from longer couplings than could be fitted.", "They are fitted to E = −Σ J e·e over pairs of unit vectors, so a positive J favours parallel spins. There are 7 couplings, out to 6.3 Å, which take in those of longer bonds. Of the couplings, 6 are too small to tell from none, and taken as none. The fit misses the energies by 2.3 meV per spin, where those energies span 10 meV per spin. The spins are Pu 5.0 μB, by the orders' net moments. Spin–orbit coupling is left out, and the functional describes the f moments of Pu badly, so what follows may be far from the truth.", "The chief couplings in meV, each with the first atom's number of such neighbours: Pu–Pu +3.02 (1 at 6.35 Å).", "All of one atom's couplings add up to: Pu +3.02 meV.", "In the model this order is stable against every small turn, so no spiral, canting or other order lies lower.", "In a classical Monte Carlo (UppASD) it is disordered even at a twenty-fifth of the 12 K of mean field, so no ordering temperature or magnons are given. Its couplings of over a twentieth of the strongest join the spins only into small groups. The Curie–Weiss temperature is +12 K.", "The remaining notes are on the crystal's structure and ground state.", "The ground state's moments on plutonium are the spins alone, without the orbital moments that spin–orbit coupling brings. The real moments on plutonium, and their order, may be quite different, or they may vanish.", "The magnetic order is undecided, since the lowest states are too close to rank with confidence.", "The gap depends on the order: in r²SCAN and on the same k-points, another state, with a net moment of 10.0 μB per formula unit, has a gap that is 0.07 eV narrower."]}, "run_times": {"this_property": ["r²SCAN single point, 18 runs (22 atoms, spin-polarised): from 15 s to 3.6 min (both of those: 81 k-points) on 16 vCPUs, summing to 17 min.", "r²SCAN single point, 2 runs (11 atoms, 120 k-points, spin-polarised): 34 to 57 s each on 4 vCPUs (AMD EPYC).", "UppASD, classical Heisenberg Monte Carlo temperature scan with the model's ground state and spin waves (4 spins and 2 couplings per cell, supercells of some thousands of spins): 7 s on 16 vCPUs (AMD EPYC).", "Together these used 4.6 vCPU-hours."]}}